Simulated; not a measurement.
{"defect": "Ti in place of Si", "place": "1.3 Å into the 4H-SiC from interface 2, the C face, (000-1), of 4H-SiC under SiO₂", "stack": "SiO₂ on the polar faces of 4H-SiC", "series": ["an impurity on one Si site of 4H-SiC (at atom Si28) in a stack of SiO₂ on the polar faces of 4H-SiC, by its element"], "model": "The clean cell has 282 atoms and is 11.1 × 11.1 Å in the plane. It repeats 15 Å of 4H-SiC and 11 Å of amorphous SiO₂, with no vacuum. In the plane the 4H-SiC has r²SCAN's lattice constant (a = 3.078 Å). The film is one small, fully bonded network of about 2.2 g/cm³, which stands in for the glass. Interface 1 has 11 Si–O bonds to the film, with one C adatom on three Si. Interface 2 has eight C–Si and three C–O bonds to the film. The cell is one of 48 networks that were annealed by switching bonds under a model of springs, with eight H atoms on chosen sorts of site. The learned potential PET-MAD relaxed the lowest, and r²SCAN chose among eight for a low energy, a clean gap, a small field in the channel and a usual density. The cell was aged until 47 anneals and pushes with PET-MAD proposed nothing that r²SCAN put 0.01 eV lower. r²SCAN then relaxed its atoms and its period. A real interface has many local structures, and this is only one.", "method": "Plane-wave PAW DFT in our DFT code, with waves that fade out about a cutoff of 510 eV and end at 561, the one k-point (¼, ¼, ¼) and 0.01 eV of Gaussian smearing. The meta-GGA r²SCAN and the screened hybrid HSE06 each relaxed all the atoms, at a fixed lattice. The learned potential PET-MAD, which knows no charge, relaxed 54 starts near this site and proposed 12 forms. Rough neutral single points, and then the relaxed states' orbitals, suggested which charges could be stable with the Fermi level between about -1.6 and 4.7 eV on HSE06's scale below. No charge past ±4 was tried, nor past ±2 in a cell that differs from the clean one only by an O atom or an added H. r²SCAN relaxed the likeliest forms, and some that were built by rule, with the charge +2, +1, 0, −1, −2, −3 or −4. In each charge that it held, it also relaxed any new form among the lowest two that another learned potential found from those forms and 32 or more distortions. That search had two rounds, whose starts and forms are counted together, repeats included. The second had more and other distortions, and handed up to twice as many forms to r²SCAN. HSE06 relaxed the lowest of them and further starts, with the charge +2, +1, 0, −1, −2, −3 or −4. Each charge's lowest state was then solved again, in every functional, with a free spin and a search for lower electronic states. A charge counts only if it stays at the defect. Its periodic images are removed by this study's own solution of Komsa and Pasquarello's model, with a Gaussian charge and a fitted dipole between layers of calculated permittivity, lined up at the far atoms. As a check, HSE06 relaxed each state again in a cell of twice the area, without that search. A layer's band edges are calculated apart, in the same functional on a k-mesh, and lined up by the potential at its inner atoms. They are the bulk material's, and lack a thin layer's confinement, though a monolayer's are those of the lone sheet. A crystal's have r²SCAN's shift from spin–orbit coupling, which nothing else has, and a glass's lie in the tails of its bands. No energy has vibrations or temperature.", "known_errors": "Against 10 measured levels of dangling bonds at Si and SiC under SiO₂, HSE06 was 0.58 eV off on average (28% of the gap). That failed our check, as it did no better between like cases than predicting no change. On Si its +1/0 levels were on average 0.31 eV too low (28%), and its 0/−1 levels 0.13 eV too high (12%). On SiC those of a C adatom over a second-layer C, which may not be the measured centre, were 2.01 eV too high (62%). On the hollow site, which was tried afterwards, its +1/0 level was 0.43 eV too low (13%), and its 0/−1 level 0.92 eV too high (28%). Against 46 measured levels of main-group defects in bulk crystals, placed in the middle of such stacks' channels, HSE06 gave a value for 43, and was 0.13 eV off on average (7% of the gap). That missed our marks, but beat predicting no change between like cases. Against 24 measured levels of transition metals placed likewise, HSE06 was 0.18 eV off on average (13% of the gap). That passed our check. Against 9 measured levels in insulators, which are less surely assigned, HSE06 gave a value for 7, and was 0.54 eV off on average (8% of the insulator's calculated gap), mostly too low. That missed our marks, but beat predicting no change between like cases. Against 36 measured valence offsets at insulators, HSE06 was 0.73 eV off on average (36% of their size), mostly too low. That missed our marks, but beat predicting no change between like cases. HSE06's isotropic hyperfine couplings were a median of 22% from 9 measured ones. That missed our marks, but beat predicting no change between like cases. This stack's HSE06 barrier for holes from 4H-SiC into amorphous SiO₂, at its (0001) face, is 0.64 eV (23%) under the median of 4 laboratories' measurements, which span 1.1 eV. This stack's HSE06 barrier for electrons from the valence edge of 4H-SiC into amorphous SiO₂, at its (0001) face, is 0.72 eV (12%) under one laboratory's measurement. A 4×4 k-mesh moved r²SCAN's formation energies of seven defects by up to 0.03 eV (about 1%) in a stack on Si that is 12 Å wide, and a Si vacancy's by 0.18 eV (about 5%) in one of 11 Å. The search for forms had one round unless the method says two, and it can miss a lower one, above all in a glass. After one round, a harder search put some charge over 0.1 eV lower in r²SCAN in 18 of 70 random defects, by 0.55 eV on average (19% of those formation energies) and up to 1.3. After two, a third round did so in 8 of 50 others, by 0.47 eV on average (23% of those formation energies) and up to 1.0. A state with fewer than two unpaired electrons had our DFT code's light search for lower electronic states, and its standard one lowered none of 180 such states. In 139 defects, VASP's r²SCAN levels on the same structures differed by 0.02 eV on average (0.8% of the first layer's HSE06 gap).", "notes": ["In HSE06 these atoms have left their sites in the clean stack, by up to 2.1 Å: in charge +2, C14; in charge −2 and −3, O271. The energies and levels of such a charge include that rearrangement.", "In charge −2 the atoms ended in different forms in HSE06 and r²SCAN, so part of their difference is one of structure.", "A cell of twice the area moves HSE06's energy of charge −3 by -0.17 eV, so the values aren't converged to better than that.", "In charge −2 it lies 0.0 Å into the 4H-SiC from interface 2, the C face, (000-1), of 4H-SiC under SiO₂.", "In charge −3 it lies 0.1 Å into the amorphous SiO₂ from interface 2, the C face, (000-1), of 4H-SiC under SiO₂.", "At a level outside the gap of 4H-SiC, one of the two charges would in time give its carrier to those bands. It stays at the defect here, since this thin cell's gap is wider or its own atoms hold it."], "conventions": "Edges, levels and orbitals count from each functional's own valence edge of 4H-SiC, where that layer comes nearest to the defect. A formation energy has the Fermi level there, and exchanges atoms with hcp Ti and Si. A solid element has its r²SCAN structure, a dense k-mesh, and no spin unless it's Cr, Mn, Fe, Co or Ni. A hybrid's energy for a metal is a doubtful zero, as the program often warned there of an unstable state, and its search lowered Co and Ni by 0.1 to 0.3 eV an atom. Atoms keep their numbers in the clean stack. The near atoms' places count from the defect's centre, with z across the layers. Each is at its periodic image nearest that, so a bond may cross the cell's edge. An IAO charge is an atom's charge in our DFT code's intrinsic atomic orbitals. A distortion includes any shift of whole layers against each other, which so small a cell can exaggerate.", "the_site_in_the_clean_stack_in_HSE06": {"atoms": [{"atom": "Si28", "bonds_angstrom": ["C 1.874", "C 1.875", "C 1.882", "C 1.907"], "bond_angles_degrees": [106.0, 107.9, 110.0, 110.2, 110.8, 112.0], "iao_charge": 1.06}]}, "band_edges_eV": {"HSE06": {"4H-SiC": {"valence": 0.0, "conduction": 3.13}, "amorphous SiO₂": {"valence": -2.37, "conduction": 5.11}}, "HISS": {"4H-SiC": {"valence": 0.0, "conduction": 3.67}, "amorphous SiO₂": {"valence": -2.68, "conduction": 5.86}}, "TASK": {"4H-SiC": {"valence": 0.0, "conduction": 2.96}, "amorphous SiO₂": {"valence": -2.12, "conduction": 6.37}}, "r²SCAN": {"4H-SiC": {"valence": 0.0, "conduction": 2.6}, "amorphous SiO₂": {"valence": -1.93, "conduction": 4.43}}, "G₀W₀ from HSE06, in the bulk crystal, on HSE06's scale, with no like correction to the defect's levels": {"known_error": "G₀W₀'s edges aren't shown to be better than the hybrids'. It has no vertex terms or vibrations, its gap of Si is 1.41 eV, or 26% over the 1.12 measured at room temperature, and a start from r²SCAN made seven crystals' gaps 6 to 15% narrower.", "4H-SiC": {"valence": -0.68, "conduction": 3.01}}}, "lowest held charges as the Fermi level rises through the gap of 4H-SiC": {"HSE06": ["+1", "0", "−2"], "HISS": ["+1", "0", "−2"], "TASK": ["0", "−2"], "r²SCAN": ["0", "−2"]}, "charge_transition_levels": [{"charges": "+2/+1", "eV": {"HSE06": -1.08, "HISS": -1.1, "TASK": -1.15, "r²SCAN": -1.16}, "against 4H-SiC": {"under the valence edge": ["HSE06", "HISS", "TASK", "r²SCAN"]}, "in_HSE06": {"both_charges_can_be_the_lowest": true, "mass_weighted_distortion_angstrom_root_u": 9.0, "note": "The two charges differ in their bonds, so the distortion and any relaxation energy include that rebonding, which may have a barrier.", "from the edges of 4H-SiC, eV": {"over_valence": -1.08, "under_conduction": 4.21}, "from the edges of amorphous SiO₂, eV": {"over_valence": 1.29, "under_conduction": 6.18}, "at the fixed atoms of charge +2": {"vertical_level_eV": 0.56, "relaxation_energy_eV": 1.64}, "eV in a cell of twice the area": -1.13}}, {"charges": "+1/0", "eV": {"HSE06": 0.16, "HISS": 0.32, "TASK": -0.09, "r²SCAN": -0.1}, "against 4H-SiC": {"in the gap": ["HSE06", "HISS"], "under the valence edge": ["TASK", "r²SCAN"]}, "in_HSE06": {"both_charges_can_be_the_lowest": true, "mass_weighted_distortion_angstrom_root_u": 1.4, "from the edges of 4H-SiC, eV": {"over_valence": 0.16, "under_conduction": 2.97}, "from the edges of amorphous SiO₂, eV": {"over_valence": 2.53, "under_conduction": 4.94}, "at the fixed atoms of charge +1": {"vertical_level_eV": 0.82, "relaxation_energy_eV": 0.66}, "eV in a cell of twice the area": 0.17}}, {"charges": "0/−1", "eV": {"HSE06": 3.01, "HISS": 3.13, "TASK": 3.02, "r²SCAN": 2.73}, "against 4H-SiC": {"in the gap": ["HSE06", "HISS"], "over the conduction edge": ["TASK", "r²SCAN"]}, "in_HSE06": {"both_charges_can_be_the_lowest": false, "mass_weighted_distortion_angstrom_root_u": 1.0, "from the edges of 4H-SiC, eV": {"over_valence": 3.01, "under_conduction": 0.12}, "from the edges of amorphous SiO₂, eV": {"over_valence": 5.38, "under_conduction": 2.09}, "at the fixed atoms of charge 0": {"vertical_level_eV": 3.43, "relaxation_energy_eV": 0.41}, "at the fixed atoms of charge −1": {"vertical_level_eV": 2.59, "relaxation_energy_eV": 0.42}, "eV in a cell of twice the area": 2.99}}, {"charges": "0/−2", "eV": {"HSE06": 2.7, "HISS": 3.08, "TASK": 2.38, "r²SCAN": 2.19}, "against 4H-SiC": {"in the gap": ["HSE06", "HISS", "TASK", "r²SCAN"]}, "in_HSE06": {"both_charges_can_be_the_lowest": true, "note": "The two charges differ in their bonds, so the distortion and any relaxation energy include that rebonding, which may have a barrier.", "from the edges of 4H-SiC, eV": {"over_valence": 2.7, "under_conduction": 0.44}, "from the edges of amorphous SiO₂, eV": {"over_valence": 5.06, "under_conduction": 2.41}, "eV in a cell of twice the area": 2.66}}, {"charges": "−1/−2", "eV": {"HSE06": 2.38, "HISS": 3.03, "TASK": 1.74, "r²SCAN": 1.65}, "against 4H-SiC": {"in the gap": ["HSE06", "HISS", "TASK", "r²SCAN"]}, "in_HSE06": {"both_charges_can_be_the_lowest": false, "note": "The two charges differ in their bonds, so the distortion and any relaxation energy include that rebonding, which may have a barrier.", "from the edges of 4H-SiC, eV": {"over_valence": 2.38, "under_conduction": 0.75}, "from the edges of amorphous SiO₂, eV": {"over_valence": 4.75, "under_conduction": 2.72}, "at the fixed atoms of charge −2": {"vertical_level_eV": 1.3, "relaxation_energy_eV": 1.08}, "eV in a cell of twice the area": 2.32}}, {"charges": "−2/−3", "eV": {"HSE06": 4.35, "HISS": 4.47, "TASK": 4.04}, "against 4H-SiC": {"over the conduction edge": ["HSE06", "HISS", "TASK"]}, "in_HSE06": {"both_charges_can_be_the_lowest": true, "mass_weighted_distortion_angstrom_root_u": 1.8, "from the edges of 4H-SiC, eV": {"over_valence": 4.35, "under_conduction": -1.21}, "from the edges of amorphous SiO₂, eV": {"over_valence": 6.71, "under_conduction": 0.76}, "at the fixed atoms of charge −3": {"vertical_level_eV": 3.8, "relaxation_energy_eV": 0.55}, "eV in a cell of twice the area": 4.29}}], "U = E(q+1) + E(q−1) − 2E(q), in eV, by q": {"+1": {"HSE06": 1.24, "HISS": 1.42, "TASK": 1.06, "r²SCAN": 1.06}, "0": {"HSE06": 2.85, "HISS": 2.82, "TASK": 3.11, "r²SCAN": 2.84}, "−1": {"HSE06": -0.63, "HISS": -0.1, "TASK": -1.28, "r²SCAN": -1.08}, "−2": {"HSE06": 1.96, "HISS": 1.45, "TASK": 2.3}}, "charge_states": [{"charge": "+2", "formation_energy_eV": {"HSE06": 2.08, "HISS": 1.85, "r²SCAN": 2.41}, "in_HSE06": {"net_spin_moment_mu_B": 0, "atoms": [{"atom": "Ti283", "bonds_angstrom": {"C10": 1.983, "C15": 2.009, "C43": 2.071, "C14": 2.403, "O271": 2.586, "Si25": 2.998}, "iao_charge": 1.25}, {"atom": "C14", "bonds_angstrom": {"C33": 1.385, "Si18": 1.798, "Ti283": 2.403}, "bond_angles_degrees": [90.1, 117.8, 135.3], "iao_charge": -0.44, "iao_charge_in_the_clean_stack": -0.57}, {"atom": "Si25", "bonds_angstrom": {"C40": 1.802, "C13": 1.855, "C9": 1.877, "Ti283": 2.998}, "bond_angles_degrees": [79.9, 99.0, 108.0, 109.7, 117.9, 135.1], "iao_charge": 0.96, "iao_charge_in_the_clean_stack": 1.05}, {"atom": "O271", "bonds_angstrom": {"Si18": 1.662, "Si214": 1.675, "Ti283": 2.586}, "bond_angles_degrees": [87.1, 109.4, 156.6], "iao_charge": -0.9, "iao_charge_in_the_clean_stack": -0.67}, {"atom": "Si18", "bonds_angstrom": {"O271": 1.662, "C4": 1.796, "C14": 1.798, "C3": 1.88}, "bond_angles_degrees": [96.5, 97.5, 100.8, 112.2, 116.3, 128.0], "iao_charge": 1.26, "iao_charge_in_the_clean_stack": 1.04}, {"atom": "C33", "bonds_angstrom": {"C14": 1.385, "Si58": 1.883, "Si51": 2.005, "Si59": 2.024}, "bond_angles_degrees": [91.4, 101.7, 104.6, 111.0, 113.1, 133.4], "iao_charge": -0.64, "iao_charge_in_the_clean_stack": -1.07}], "new_bonds_angstrom": {"C10–Ti283": 1.98, "C14–C33": 1.38, "C14–Ti283": 2.4, "C15–Ti283": 2.01, "Si18–O271": 1.66, "Si25–Ti283": 3.0, "C43–Ti283": 2.07, "O271–Ti283": 2.59}, "broken_bonds_angstrom": {"C14–Si25": 2.37, "C14–O271": 2.6, "Si18–C33": 2.73}, "largest_move_of_a_host_atom_angstrom": {"within 5 Å": 1.55, "beyond": 0.19}, "localised_orbitals": [{"eV": 0.43, "spin": "both", "filling": 0.0, "share_on_the_near_atoms": 0.58, "largest_shares": {"C14": 0.29, "C33": 0.11, "Ti283": 0.1, "Si59": 0.06}}, {"eV": 1.86, "spin": "both", "filling": 0.0, "share_on_the_near_atoms": 0.88, "largest_shares": {"Ti283": 0.65}}, {"eV": 2.06, "spin": "both", "filling": 0.0, "share_on_the_near_atoms": 0.84, "largest_shares": {"Ti283": 0.56}}], "included_correction_for_periodic_images_eV": 0.46, "near_atoms_angstrom": {"Ti283": [0.17, -0.14, -0.16], "C10": [-1.75, -0.39, -0.6], "C43": [-0.04, 0.0, 1.9], "C15": [0.44, 1.8, -0.6], "C14": [2.21, -1.01, 0.76], "O271": [1.95, -1.0, -1.83], "O262": [-0.25, 0.28, -2.84], "Si23": [-2.13, -2.12, 0.03], "Si196": [-1.74, -0.35, -2.47], "Si204": [0.29, 1.82, -2.46], "Si59": [1.6, 0.54, 2.59], "Si26": [-2.98, 0.85, 0.04], "Si57": [-1.31, 1.27, 2.52], "Si30": [2.15, 2.28, 0.06], "Si56": [-0.47, -1.72, 2.61], "Si25": [0.98, -2.99, 0.33], "Si18": [3.1, -0.52, -0.72], "C9": [-0.71, -3.25, -0.45], "C33": [2.87, -0.9, 1.97], "C40": [0.83, -3.02, 2.13], "C4": [3.51, 1.23, -0.72], "Si214": [2.64, -2.05, -2.93], "Si58": [2.53, -2.58, 2.75], "C13": [2.16, -4.17, -0.46], "C3": [4.27, -1.99, -0.77], "Si51": [4.69, -0.23, 2.5]}}, "change of HSE06's formation energy in a cell of twice the area, eV": 0.01, "higher_forms_without_the_electronic_search": {"r²SCAN": [{"eV_higher": 0.27, "net_spin_moment_mu_B": 0, "new_bonds_angstrom": {"C10–Ti283": 2.04, "C14–C33": 1.64, "C14–C43": 1.61, "C14–Si59": 2.14, "C14–Ti283": 2.01, "C15–Ti283": 2.02, "Si18–O271": 1.77, "O262–Ti283": 2.19, "O271–Ti283": 2.1}, "broken_bonds_angstrom": {"C14–Si25": 2.59, "C14–O271": 2.62}}]}}, {"charge": "+1", "formation_energy_eV": {"HSE06": 1.0, "HISS": 0.75, "r²SCAN": 1.25}, "in_HSE06": {"net_spin_moment_mu_B": 1, "atoms": [{"atom": "Ti283", "bonds_angstrom": {"C15": 1.973, "C10": 1.981, "C43": 1.996, "C14": 2.136}, "bond_angles_degrees": [106.1, 106.3, 106.4, 107.4, 114.8, 115.2], "iao_charge": 1.25}, {"atom": "C14", "bonds_angstrom": {"O271": 1.356, "Si18": 1.88, "Si25": 1.894, "Ti283": 2.136}, "bond_angles_degrees": [101.7, 102.5, 104.2, 106.9, 119.2, 119.4], "iao_charge": -0.45, "iao_charge_in_the_clean_stack": -0.57}], "new_bonds_angstrom": {"C10–Ti283": 1.98, "C14–Ti283": 2.14, "C15–Ti283": 1.97, "C43–Ti283": 2.0}, "largest_move_of_a_host_atom_angstrom": {"within 5 Å": 0.32, "beyond": 0.09}, "hirshfeld_spins": {"C14": 0.31, "Ti283": 0.18, "O271": 0.15, "C3": 0.1}, "hyperfine_couplings_MHz": [{"atom": "C14", "isotope": "C-13", "isotropic": 26.9, "principal_values": [-16.3, -14.0, 111.0]}, {"atom": "O271", "isotope": "O-17", "isotropic": -38.9, "principal_values": [-92.6, -12.6, -11.5]}, {"atom": "Ti283", "isotope": "Ti-47", "isotropic": -33.5, "principal_values": [-44.0, -28.9, -27.6]}, {"atom": "Si18", "isotope": "Si-29", "isotropic": 32.8, "principal_values": [14.6, 40.2, 43.6]}], "localised_orbitals": [{"eV": 0.59, "spin": "down", "filling": 0.0, "share_on_the_near_atoms": 0.7, "largest_shares": {"C14": 0.3, "Ti283": 0.17, "O271": 0.12, "C3": 0.1}}, {"eV": 2.57, "spin": "up", "filling": 0.0, "share_on_the_near_atoms": 0.84, "largest_shares": {"Ti283": 0.55}}, {"eV": 2.72, "spin": "down", "filling": 0.0, "share_on_the_near_atoms": 0.85, "largest_shares": {"Ti283": 0.58}}], "included_correction_for_periodic_images_eV": 0.14, "near_atoms_angstrom": {"Ti283": [0.04, -0.02, -0.02], "C10": [-1.81, -0.46, -0.59], "C15": [0.41, 1.83, -0.6], "C43": [0.01, 0.02, 1.98], "C14": [1.52, -1.45, -0.57], "O271": [1.61, -1.27, -1.92], "O262": [-0.33, 0.26, -2.85], "Si204": [0.25, 1.77, -2.44], "Si196": [-1.78, -0.41, -2.44], "Si30": [2.12, 2.21, 0.12], "Si23": [-2.16, -2.19, 0.02], "Si56": [-0.44, -1.72, 2.57], "Si26": [-3.02, 0.8, 0.06], "Si57": [-1.29, 1.28, 2.55], "Si18": [3.07, -0.69, 0.18], "Si59": [1.72, 0.51, 2.62], "Si25": [0.87, -3.09, 0.11]}}, "change of HSE06's formation energy in a cell of twice the area, eV": -0.04, "higher_forms_without_the_electronic_search": {"r²SCAN": [{"eV_higher": 0.79, "net_spin_moment_mu_B": 1, "new_bonds_angstrom": {"C10–Ti283": 1.97, "C14–Si214": 1.89, "C15–Ti283": 2.01, "Si25–O271": 1.72, "C43–Ti283": 2.02, "O271–Ti283": 1.97}, "broken_bonds_angstrom": {"C14–Si25": 2.72, "Si214–O271": 2.75}}, {"eV_higher": 0.87, "net_spin_moment_mu_B": 1, "new_bonds_angstrom": {"C10–Ti283": 2.02, "C14–C33": 1.51, "C14–Ti283": 2.25, "C15–Ti283": 2.01, "Si18–O271": 1.66, "C43–Ti283": 2.03}, "broken_bonds_angstrom": {"C14–O271": 2.61, "Si18–C33": 2.71}}]}}, {"charge": "0", "formation_energy_eV": {"HSE06": 1.16, "HISS": 1.07, "r²SCAN": 1.14}, "in_HSE06": {"net_spin_moment_mu_B": 0, "atoms": [{"atom": "Ti283", "bonds_angstrom": {"C10": 1.991, "C15": 1.993, "C43": 2.012, "C14": 2.025}, "bond_angles_degrees": [104.9, 107.4, 108.2, 108.5, 113.2, 114.2], "iao_charge": 1.24}], "new_bonds_angstrom": {"C10–Ti283": 1.99, "C14–Ti283": 2.02, "C15–Ti283": 1.99, "C43–Ti283": 2.01}, "largest_move_of_a_host_atom_angstrom": {"within 5 Å": 0.16, "beyond": 0.05}, "localised_orbitals": [{"eV": 3.44, "spin": "both", "filling": 0.0, "share_on_the_near_atoms": 0.7, "largest_shares": {"Ti283": 0.4}}, {"eV": 3.58, "spin": "both", "filling": 0.0, "share_on_the_near_atoms": 0.57, "largest_shares": {"Ti283": 0.27, "C43": 0.04}}, {"eV": 3.74, "spin": "both", "filling": 0.0, "share_on_the_near_atoms": 0.69, "largest_shares": {"Ti283": 0.45}}], "included_correction_for_periodic_images_eV": 0.0, "near_atoms_angstrom": {"Ti283": [0.0, 0.0, 0.0], "C10": [-1.84, -0.47, -0.61], "C15": [0.42, 1.85, -0.61], "C43": [0.01, 0.02, 2.01], "C14": [1.42, -1.35, -0.52], "O271": [1.54, -1.19, -1.93], "O262": [-0.38, 0.31, -2.9], "Si204": [0.25, 1.79, -2.44], "Si30": [2.12, 2.21, 0.1], "Si196": [-1.79, -0.41, -2.46], "Si23": [-2.15, -2.19, 0.01], "Si56": [-0.43, -1.72, 2.57], "Si26": [-3.02, 0.79, 0.05], "Si57": [-1.28, 1.27, 2.55], "Si18": [3.04, -0.74, 0.15], "Si25": [0.88, -3.03, 0.1], "Si59": [1.72, 0.5, 2.61]}}, "change of HSE06's formation energy in a cell of twice the area, eV": -0.04, "higher_forms_without_the_electronic_search": {"r²SCAN": [{"eV_higher": 1.01, "net_spin_moment_mu_B": 0, "new_bonds_angstrom": {"C10–Ti283": 1.98, "C14–Si214": 1.91, "C15–Ti283": 1.98, "C43–Ti283": 2.12, "O271–Ti283": 1.82}, "broken_bonds_angstrom": {"Si214–O271": 2.39}}, {"eV_higher": 1.14, "net_spin_moment_mu_B": 0, "new_bonds_angstrom": {"C10–Ti283": 2.06, "C14–C33": 1.63, "C14–Ti283": 2.11, "C15–Ti283": 2.01, "Si18–O271": 1.66, "C43–Ti283": 2.01}, "broken_bonds_angstrom": {"C14–O271": 2.63, "Si18–C33": 2.66}}]}}, {"charge": "−1", "formation_energy_eV": {"HSE06": 4.18, "HISS": 4.2, "r²SCAN": 3.88}, "in_HSE06": {"net_spin_moment_mu_B": 1, "atoms": [{"atom": "Ti283", "bonds_angstrom": {"C10": 2.022, "C15": 2.03, "C14": 2.05, "C43": 2.129}, "bond_angles_degrees": [101.5, 105.1, 106.4, 112.6, 114.0, 115.6], "iao_charge": 1.08}], "new_bonds_angstrom": {"C10–Ti283": 2.02, "C14–Ti283": 2.05, "C15–Ti283": 2.03, "C43–Ti283": 2.13}, "largest_move_of_a_host_atom_angstrom": {"within 5 Å": 0.2, "beyond": 0.09}, "hirshfeld_spins": {"Ti283": 0.75}, "hyperfine_couplings_MHz": [{"atom": "Si57", "isotope": "Si-29", "isotropic": -48.6, "principal_values": [-52.2, -47.1, -46.5]}, {"atom": "O271", "isotope": "O-17", "isotropic": -45.9, "principal_values": [-52.2, -42.9, -42.6]}, {"atom": "Ti283", "isotope": "Ti-47", "isotropic": 19.2, "principal_values": [2.8, 11.6, 43.3]}, {"atom": "C14", "isotope": "C-13", "isotropic": -15.8, "principal_values": [-17.5, -16.6, -13.2]}], "localised_orbitals": [{"eV": 0.78, "spin": "down", "filling": 1.0, "share_on_the_near_atoms": 0.69, "largest_shares": {"C14": 0.33, "Ti283": 0.12, "O271": 0.11, "C3": 0.09}}, {"eV": 2.55, "spin": "up", "filling": 1.0, "share_on_the_near_atoms": 0.89, "largest_shares": {"Ti283": 0.65}}], "included_correction_for_periodic_images_eV": 0.08, "near_atoms_angstrom": {"Ti283": [-0.03, 0.02, -0.08], "C14": [1.43, -1.36, -0.51], "C43": [0.0, 0.02, 2.05], "C15": [0.45, 1.92, -0.62], "C10": [-1.91, -0.5, -0.62], "O271": [1.56, -1.2, -1.96], "O262": [-0.39, 0.32, -2.84], "Si204": [0.26, 1.8, -2.42], "Si196": [-1.81, -0.41, -2.44], "Si30": [2.12, 2.22, 0.1], "Si23": [-2.16, -2.19, 0.01], "Si56": [-0.42, -1.69, 2.56], "Si57": [-1.27, 1.26, 2.55], "Si18": [3.02, -0.75, 0.15], "Si26": [-3.02, 0.78, 0.05], "Si25": [0.89, -3.0, 0.1], "Si59": [1.7, 0.49, 2.6]}}, "change of HSE06's formation energy in a cell of twice the area, eV": -0.05, "higher_forms_without_the_electronic_search": {"r²SCAN": [{"eV_higher": 0.58, "net_spin_moment_mu_B": 1, "new_bonds_angstrom": {"C10–Ti283": 2.03, "C14–Ti283": 1.91, "C15–Ti283": 2.03, "C43–Ti283": 2.34, "O271–Ti283": 2.13}, "broken_bonds_angstrom": {"C14–O271": 2.18}}, {"eV_higher": 0.79, "net_spin_moment_mu_B": 1, "new_bonds_angstrom": {"C10–Ti283": 2.08, "C14–C33": 1.62, "C14–Ti283": 2.15, "C15–Ti283": 2.09, "Si18–O271": 1.66, "C43–Ti283": 2.11}, "broken_bonds_angstrom": {"C14–O271": 2.65, "Si18–C33": 2.67}}, {"eV_higher": 1.02, "net_spin_moment_mu_B": 1, "new_bonds_angstrom": {"C10–Ti283": 2.02, "C14–Si214": 1.89, "C15–Ti283": 2.07, "C43–Ti283": 2.17, "O271–Ti283": 1.85}, "broken_bonds_angstrom": {"Si214–O271": 2.33}}]}}, {"charge": "−2", "formation_energy_eV": {"HSE06": 6.56, "HISS": 7.23, "r²SCAN": 5.53}, "in_HSE06": {"net_spin_moment_mu_B": 0, "atoms": [{"atom": "Ti283", "bonds_angstrom": {"O262": 1.88, "O271": 2.001, "C14": 2.007, "C15": 2.114, "C10": 2.2}, "iao_charge": 1.36}, {"atom": "C14", "bonds_angstrom": {"Si18": 1.852, "Si25": 1.873, "Si214": 1.883, "Ti283": 2.007}, "bond_angles_degrees": [101.7, 107.8, 109.7, 109.8, 111.9, 115.1], "iao_charge": -1.12, "iao_charge_in_the_clean_stack": -0.57}, {"atom": "O271", "bonds_angstrom": {"Si204": 1.587, "Ti283": 2.001}, "bond_angles_degrees": [90.0], "iao_charge": -0.91, "iao_charge_in_the_clean_stack": -0.67}, {"atom": "Si204", "bonds_angstrom": {"O271": 1.587, "O282": 1.609, "O233": 1.637, "C15": 1.849}, "bond_angles_degrees": [92.3, 103.5, 111.1, 112.0, 119.0, 119.8], "iao_charge": 1.6, "iao_charge_in_the_clean_stack": 1.67}, {"atom": "O262", "bonds_angstrom": {"Si196": 1.583, "Ti283": 1.88}, "bond_angles_degrees": [100.5], "iao_charge": -0.82, "iao_charge_in_the_clean_stack": -0.88}, {"atom": "Si214", "bonds_angstrom": {"O261": 1.627, "O242": 1.656, "O256": 1.67, "C14": 1.883}, "bond_angles_degrees": [99.6, 100.5, 104.2, 105.7, 115.5, 131.9], "iao_charge": 1.63, "iao_charge_in_the_clean_stack": 1.79}], "new_bonds_angstrom": {"C10–Ti283": 2.2, "C14–Si214": 1.88, "C14–Ti283": 2.01, "C15–Ti283": 2.11, "Si204–O271": 1.59, "O262–Ti283": 1.88, "O271–Ti283": 2.0}, "broken_bonds_angstrom": {"C14–O271": 2.84, "Si204–O262": 2.82, "Si214–O271": 2.9}, "largest_move_of_a_host_atom_angstrom": {"within 5 Å": 2.07, "beyond": 0.58}, "localised_orbitals": [{"eV": 1.49, "spin": "both", "filling": 1.0, "share_on_the_near_atoms": 0.62, "largest_shares": {"C43": 0.43}}, {"eV": 4.81, "spin": "both", "filling": 0.0, "share_on_the_near_atoms": 0.4, "largest_shares": {"Ti283": 0.25}}], "included_correction_for_periodic_images_eV": 0.38, "near_atoms_angstrom": {"Ti283": [0.26, -0.01, -1.29], "C43": [0.06, 0.05, 1.97], "C10": [-1.82, -0.47, -0.72], "C15": [0.49, 2.02, -0.74], "C14": [1.62, -1.41, -0.84], "Si23": [-2.09, -2.13, -0.02], "Si56": [-0.38, -1.62, 2.52], "Si26": [-2.92, 0.78, 0.01], "Si57": [-1.19, 1.26, 2.48], "O262": [-0.52, -0.35, -2.97], "Si25": [0.95, -2.9, 0.07], "Si59": [1.71, 0.52, 2.54], "Si30": [2.14, 2.27, 0.05], "Si18": [3.06, -0.7, 0.09], "O271": [1.51, 0.78, -2.64], "Si196": [-2.02, -0.61, -2.54], "Si204": [0.72, 2.16, -2.57], "Si214": [2.44, -1.96, -2.45], "O233": [-0.71, 2.29, -3.36], "O242": [1.58, -3.28, -2.96], "O261": [2.78, -1.15, -3.82], "O282": [1.6, 3.36, -3.17], "O256": [3.99, -2.27, -1.91]}}, "change of HSE06's formation energy in a cell of twice the area, eV": -0.12, "higher_forms_without_the_electronic_search": {"r²SCAN": [{"eV_higher": 1.08, "net_spin_moment_mu_B": 0, "new_bonds_angstrom": {"C10–Ti283": 2.01, "C14–Ti283": 1.82, "C15–Ti283": 2.05, "Si18–O271": 1.76, "C43–Ti283": 2.08}, "broken_bonds_angstrom": {"C14–O271": 2.45, "Si18–C33": 2.41}}, {"eV_higher": 1.96, "net_spin_moment_mu_B": 0, "new_bonds_angstrom": {"C10–Ti283": 2.0, "C14–Ti283": 2.06, "C15–Ti283": 2.0, "C43–Ti283": 2.11}}, {"eV_higher": 2.26, "net_spin_moment_mu_B": 0, "new_bonds_angstrom": {"C10–Ti283": 2.27, "C14–C33": 1.5, "C14–Si59": 2.09, "C14–Ti283": 1.92, "C15–Ti283": 2.18, "Si18–O271": 1.67, "Si25–Ti283": 2.61, "C43–Ti283": 2.1}, "broken_bonds_angstrom": {"C14–Si25": 2.8, "C14–O271": 2.8, "Si18–C33": 2.79}}, {"eV_higher": 2.81, "net_spin_moment_mu_B": 0, "new_bonds_angstrom": {"C10–Ti283": 2.13, "C14–Si214": 1.87, "C15–Ti283": 1.99, "C43–Ti283": 2.2, "O271–Ti283": 1.86}, "broken_bonds_angstrom": {"Si214–O271": 2.38}}]}}, {"charge": "−3", "formation_energy_eV": {"HSE06": 10.91, "HISS": 11.7}, "in_HSE06": {"net_spin_moment_mu_B": 1, "atoms": [{"atom": "Ti283", "bonds_angstrom": {"O262": 1.903, "C14": 2.084, "O271": 2.132, "C15": 2.144, "C10": 2.244}, "iao_charge": 1.19}, {"atom": "C14", "bonds_angstrom": {"Si18": 1.824, "Si25": 1.845, "Si214": 1.852, "Ti283": 2.084}, "bond_angles_degrees": [102.1, 106.0, 110.3, 110.4, 112.4, 114.8], "iao_charge": -1.18, "iao_charge_in_the_clean_stack": -0.57}, {"atom": "O271", "bonds_angstrom": {"Si204": 1.577, "Ti283": 2.132}, "bond_angles_degrees": [83.9], "iao_charge": -0.98, "iao_charge_in_the_clean_stack": -0.67}, {"atom": "Si204", "bonds_angstrom": {"O271": 1.577, "O282": 1.627, "O233": 1.652, "C15": 1.851}, "bond_angles_degrees": [97.8, 100.3, 109.9, 110.3, 118.2, 121.6], "iao_charge": 1.57, "iao_charge_in_the_clean_stack": 1.67}, {"atom": "O262", "bonds_angstrom": {"Si196": 1.573, "Ti283": 1.903}, "bond_angles_degrees": [98.3], "iao_charge": -0.86, "iao_charge_in_the_clean_stack": -0.88}, {"atom": "Si214", "bonds_angstrom": {"O261": 1.635, "O242": 1.665, "O256": 1.682, "C14": 1.852}, "bond_angles_degrees": [99.2, 101.2, 101.5, 106.1, 114.7, 134.5], "iao_charge": 1.61, "iao_charge_in_the_clean_stack": 1.79}], "new_bonds_angstrom": {"C10–Ti283": 2.24, "C14–Si214": 1.85, "C14–Ti283": 2.08, "C15–Ti283": 2.14, "Si204–O271": 1.58, "O262–Ti283": 1.9, "O271–Ti283": 2.13}, "broken_bonds_angstrom": {"C14–O271": 2.94, "Si204–O262": 2.79, "Si214–O271": 2.91}, "largest_move_of_a_host_atom_angstrom": {"within 5 Å": 2.14, "beyond": 0.61}, "hirshfeld_spins": {"Ti283": 0.8}, "hyperfine_couplings_MHz": [{"atom": "Ti283", "isotope": "Ti-47", "isotropic": 25.3, "principal_values": [8.0, 16.0, 52.0]}, {"atom": "Si25", "isotope": "Si-29", "isotropic": -29.9, "principal_values": [-32.2, -29.0, -28.7]}, {"atom": "C14", "isotope": "C-13", "isotropic": -13.4, "principal_values": [-15.2, -12.9, -12.0]}, {"atom": "C10", "isotope": "C-13", "isotropic": -11.9, "principal_values": [-13.5, -11.4, -10.8]}], "localised_orbitals": [{"eV": 2.12, "spin": "up", "filling": 1.0, "share_on_the_near_atoms": 0.63, "largest_shares": {"C43": 0.39, "C10": 0.09, "C15": 0.07}}, {"eV": 2.13, "spin": "down", "filling": 1.0, "share_on_the_near_atoms": 0.63, "largest_shares": {"C43": 0.38, "C10": 0.09, "C15": 0.07}}, {"eV": 3.88, "spin": "up", "filling": 1.0, "share_on_the_near_atoms": 0.93, "largest_shares": {"Ti283": 0.71}}], "included_correction_for_periodic_images_eV": 0.94, "near_atoms_angstrom": {"Ti283": [0.22, 0.01, -1.37], "C43": [0.06, 0.04, 2.02], "C10": [-1.87, -0.49, -0.74], "C15": [0.52, 2.05, -0.76], "C14": [1.64, -1.43, -0.84], "Si23": [-2.09, -2.13, -0.03], "Si56": [-0.38, -1.63, 2.52], "Si26": [-2.93, 0.77, -0.01], "Si57": [-1.2, 1.26, 2.48], "Si25": [0.96, -2.89, 0.06], "Si59": [1.71, 0.52, 2.54], "Si30": [2.14, 2.26, 0.04], "Si18": [3.05, -0.71, 0.08], "O262": [-0.61, -0.24, -3.06], "O271": [1.63, 0.82, -2.75], "Si196": [-2.05, -0.62, -2.56], "Si204": [0.78, 2.13, -2.59], "Si214": [2.44, -1.96, -2.43], "O233": [-0.68, 2.32, -3.36], "O242": [1.58, -3.29, -2.95], "O261": [2.78, -1.22, -3.84], "O282": [1.59, 3.41, -3.2], "O256": [4.0, -2.29, -1.91]}}, "change of HSE06's formation energy in a cell of twice the area, eV": -0.17}], "to_add_to_HSE06's_formation_energies_eV": {"with Si from 4H-SiC that is in equilibrium with the element C": -0.55}, "charges_tried_and_not_held": {"HSE06": {"−4": "an electron lay in the stack's own empty states, wholly or in part"}, "r²SCAN": {"−3": "an electron lay in the stack's own empty states, wholly or in part", "−4": "an electron lay in the stack's own empty states, wholly or in part"}}, "agreement_of_the_functionals": {"formation_energies_of_one_sign": "6 of 6"}, "run_times": ["r²SCAN relaxation in our DFT code (282 atoms): 48 s on 16 vCPUs (AMD EPYC).", "search of the defect's forms with the learned potential PET-MAD, 2 runs (282 atoms): 448 to 542 s each on 16 vCPUs (AMD EPYC).", "r²SCAN single point with a search for lower states in our DFT code (282 atoms): 100 s on 16 vCPUs (AMD EPYC).", "r²SCAN rough single points on the proposed forms in our DFT code, 4 runs (282 atoms): 30 to 162 s each on 16 vCPUs (AMD EPYC 9755, Intel Xeon Platinum 8259CL).", "r²SCAN relaxation in our DFT code, 51 runs (282 atoms): 11 to 60 s each on one H100.", "relaxations with a learned potential, and not DFT, 9 runs (282 atoms): 7 to 16 s each on one shared H100.", "r²SCAN single point with a search for lower states in our DFT code, 5 runs (282 atoms): 13 to 33 s each on one H100.", "HSE06 relaxation in our DFT code (282 atoms): 221 s on 16 vCPUs (AMD EPYC).", "HSE06 single point with a search for lower states in our DFT code (282 atoms): 29 s on one H200.", "HSE06 relaxation in our DFT code, 14 runs (282 to 564 atoms): 15 to 139 s each on one H100.", "HSE06 single point with a search for lower states in our DFT code, 12 runs (282 atoms): 31 to 76 s each on one H100.", "HISS single point with a search for lower states in our DFT code, 6 runs (282 atoms): 58 to 101 s each on one H100.", "HISS single point with a search for lower states in our DFT code (282 atoms): 53 s on one H200.", "TASK single point with a search for lower states in our DFT code, 6 runs (282 atoms): 15 to 23 s each on one H100.", "TASK single point with a search for lower states in our DFT code (282 atoms): 84 s on 16 vCPUs (AMD EPYC).", "HSE06 relaxation in our DFT code (564 atoms): 32 s on one H200."]}